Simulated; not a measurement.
{"formula": "CsTl2YI6", "space_group": "R3", "property": "electric field gradients and quadrupole couplings", "method": {"name": "r²SCAN+rVV10", "program": "dft", "known_error": "In our tests on 74 crystals, 83 quadrupole couplings of various elements lay typically 10% from the measured ones, and within 25% four times in five, though small ones can be far off."}, "notes": ["The gradients are for atoms at rest. Vzz is the tensor's principal value of largest size. A coupling is the size of eQVzz/h, for the isotope's tabulated quadrupole moment Q (Stone, IAEA, INDC(NDS)-0833, 2021). A site's number counts its element's sites in the structure's order.", "Spin–orbit coupling is left out, which can move the gradients at and beside Tl and I. In our tests it moved some heavy elements' by next to nothing, and Bi's in Bi₂Se₃ by over half.", "We haven't compared a gradient at Tl1 and Tl2 with measurement, so the known error doesn't cover it.", "The remaining notes are on the crystal's structure and ground state.", "The gap of a halide in r²SCAN+rVV10 is typically 25 to 35% too narrow, by our tests.", "With spin–orbit coupling a gap in r²SCAN+rVV10 is usually too narrow, so it needn't be nearer the real one than the gap without."], "values": {"sites": {"Cs": {"Vzz_1e21_V_per_m2": 3.54, "asymmetry": 0.0, "isotope": "133Cs", "quadrupole_coupling_size_MHz": 0.293, "highest_NQR_line_MHz": 0.063}, "Tl1": {"Vzz_1e21_V_per_m2": 2.28, "asymmetry": 0.0}, "Tl2": {"Vzz_1e21_V_per_m2": 0.94, "asymmetry": 0.0}, "Y": {"Vzz_1e21_V_per_m2": -0.83, "asymmetry": 0.0}, "I1": {"Vzz_1e21_V_per_m2": 13.8, "asymmetry": 0.77, "Vzz_axis": "towards a neighbouring Y", "isotope": "127I", "quadrupole_coupling_size_MHz": 230, "highest_NQR_line_MHz": 63.2}, "I2": {"Vzz_1e21_V_per_m2": -12.3, "asymmetry": 0.57, "Vzz_axis": "at 90° to its shortest bond (to Y)", "isotope": "127I", "quadrupole_coupling_size_MHz": 205, "highest_NQR_line_MHz": 58.2}}}, "structure": {"cell": {"a": 8.652, "c": 22.262}, "sites": [["Cs", "3a", 0, 0, 0], ["Tl", "3a", 0, 0, 0.1933], ["Tl", "3a", 0, 0, 0.7197], ["Y", "3a", 0, 0, 0.5217], ["I", "9b", 0.0542, 0.3711, 0.1111], ["I", "9b", 0.0827, 0.715, 0.2729]], "relaxed_in": "r²SCAN+rVV10", "starting_structure": "a calculated one from the Alexandria database"}, "ground_state": {"method": "r²SCAN+rVV10", "program": "dft", "energy_above_hull_meV_per_atom": 65, "magnetic_order": "none"}, "notes_on_the_results": {"notes": ["By Löwdin's projections, I1's p orbital along the axis of Vzz holds 1.71 electrons, and the two across it 1.81 each on average; I2's p orbital along the axis of Vzz holds 1.84 electrons, and the two across it 1.74 each on average. These counts move charge from anions to cations, so they compare only between sites with like neighbours, and to about 0.03 electron. In our tests an imbalance of under 0.2 electron followed the gradient poorly."]}, "run_times": {"this_property": ["r²SCAN+rVV10 single point with electric field gradients (10 atoms, 98 k-points): 84 s on 4 vCPUs (Intel Xeon).", "r²SCAN+rVV10 single point (10 atoms, 98 k-points): 97 s on 4 vCPUs (Intel Xeon).", "Together these used 12 vCPU-minutes."]}}